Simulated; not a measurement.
{"material": "amorphous Hf₀.₈Si₀.₂O₂ on GaAs", "family": "amorphous insulators on silicon, germanium and other cubic channels", "design": {"channel": "GaAs", "host": "Hf", "guest": "Si", "share": 0.2, "nitrogen": 0}, "what": "one periodic stack of amorphous Hf₀.₈Si₀.₂O₂ and GaAs(001), with two interfaces", "formula": "Ga48Hf36As40O102Si9", "method": "A stack is periodic, with two abrupt interfaces on GaAs(001), and has no native oxide, interlayer, hydrogen or fixed charge. Both of the channel's faces end in Ga. The insulator has just enough extra anions to take the electrons of the faces' cut bonds. The insulator was melted and quenched between the faces by the learned potential PET-MAD, with every mass set to 25 u, under restraints that keep the channel whole, its back bonds free of anions, the anions apart and the film unpolarised. Then r²SCAN relaxed it for up to about eight steps at one k-point, with the channel's inner planes held, and lined up the two sides by the potentials at their atoms. The insulator's edges are medians over 6 cells of the glass alone, which PET-MAD quenched and r²SCAN relaxed. They are from PBE0 with 1/ε∞ of exact exchange, in one snapshot of PET-MAD's zero-point and 300 K vibrations. The channel's edges are HSE06's at r²SCAN's lattice, with the valence edge raised as spin–orbit coupling raises r²SCAN's. The code is our DFT code, but for the channel's lattice and spin–orbit shift and the glass's ε∞, which are VASP's.", "check_against_measurements": {"summary": "This method failed its check, against internal photoemission from one group on 12 channels and photoemission from seven groups on silicon. Between channels, a change in the insulator's conduction edge over the channel's valence edge was 0.68 eV off (root mean square), where 0.5 was allowed and predicting no change gives 0.70. A change of insulator was 0.69 eV off for electrons, against 0.64, and 0.87 for holes, against 0.92. Without silica, both were about twice as far off as predicting no change. Against internal photoemission, the conduction edges of insulators other than silica lay 0.5 eV too low on silicon, on average, and 0.5 eV too high on germanium. Barriers for holes were 0.7 eV too high on average, and Al₂O₃'s and HfO₂'s on silicon 0.9 to 2.3 eV too high. Nine of the alloy channels weren't compared, SiGe among them. The channel's gap, which the barrier for electrons subtracts, is unchecked, as are the density, the permittivity and the bonds.", "properties": {}}, "caveats": ["The potential feels no long-range field, and it sets where the ions near the interface end up, and so the interface's dipole. Melting eight pairs again in r²SCAN moved their mean barriers by up to 0.7 eV, and the standard errors leave that out.", "A stack has a gap if r²SCAN gives it over 0.3 eV at its one k-point. The others are averaged in, and the mean is unsound if they are the majority.", "By our own rule, a cell is partly crystallised if its cations' strongest Bragg peak is over half a perfect crystal's. Glassy ones have 0.15 to 0.4 of it, and some lie between.", "The hybrid's gaps of these glasses can miss those of real films by about 2 eV either way. Silica's is 9.9 eV against a measured 8.9 (Afanas'ev and Stesmans, 2000)."], "this_stack": {"electron_barrier_ev": 1.976, "hole_barrier_ev": 3.392, "r2scan_gap_at_one_k_point_ev": 1.655}, "mean_of_all_stacks": {"electron_barrier_ev": 2.361, "hole_barrier_ev": 3.006, "percent_with_a_gap": 90.0}, "partly_crystallised": false, "strongest_bragg_peak_of_the_cations": 0.213, "mean_atom_of_the_channel_faces": {"bonds_to_insulator_anions": 2.0, "bonds_to_insulator_cations": 0.062, "bonds_along_the_face": 0.0, "share_with_under_four_bonds": 0.062}, "largest_force_left_ev_angstrom": 0.074, "quench_ps": 13.8, "structure_from_learned_potential": {"lattice_angstrom": [[11.336, 0.0, 0.0], [0.0, 11.336, 0.0], [0.0, 0.0, 31.693]], "sites_fractional": [["Ga", 0.9859, 0.9935, 0.4535], ["Ga", 0.2707, 0.2742, 0.4458], ["Ga", 0.9864, 0.4619, 0.4452], ["Ga", 0.227, 0.7407, 0.4405], ["Ga", 0.5618, 0.0415, 0.45], ["Ga", 0.7571, 0.2482, 0.4431], ["Ga", 0.4808, 0.4796, 0.4537], ["Ga", 0.7834, 0.7881, 0.4507], ["As", 0.1297, 0.3712, 0.3979], ["As", 0.3901, 0.1297, 0.4072], ["As", 0.125, 0.8915, 0.4034], ["As", 0.3798, 0.6255, 0.4061], ["As", 0.6239, 0.3819, 0.4048], ["As", 0.8841, 0.1229, 0.401], ["As", 0.64, 0.8849, 0.403], ["As", 0.8787, 0.624, 0.4085], ["Ga", 0.0023, 0.2483, 0.3559], ["Ga", 0.2592, 0.0089, 0.3594], ["Ga", 0.0016, 0.7495, 0.36], ["Ga", 0.2534, 0.5046, 0.3572], ["Ga", 0.5034, 0.2544, 0.3588], ["Ga", 0.7557, 0.0026, 0.3565], ["Ga", 0.5067, 0.758, 0.3602], ["Ga", 0.7515, 0.5062, 0.36], ["As", 0.125, 0.125, 0.313], ["As", 0.375, 0.375, 0.313], ["As", 0.125, 0.625, 0.313], ["As", 0.375, 0.875, 0.313], ["As", 0.625, 0.125, 0.313], ["As", 0.875, 0.375, 0.313], ["As", 0.625, 0.625, 0.313], ["As", 0.875, 0.875, 0.313], ["Ga", 0.0, 0.0, 0.2683], ["Ga", 0.25, 0.25, 0.2683], ["Ga", 0.0, 0.5, 0.2683], ["Ga", 0.25, 0.75, 0.2683], ["Ga", 0.5, 0.0, 0.2683], ["Ga", 0.75, 0.25, 0.2683], ["Ga", 0.5, 0.5, 0.2683], ["Ga", 0.75, 0.75, 0.2683], ["As", 0.125, 0.375, 0.2236], ["As", 0.375, 0.125, 0.2236], ["As", 0.125, 0.875, 0.2236], ["As", 0.375, 0.625, 0.2236], ["As", 0.625, 0.375, 0.2236], ["As", 0.875, 0.125, 0.2236], ["As", 0.625, 0.875, 0.2236], ["As", 0.875, 0.625, 0.2236], ["Ga", 0.0, 0.25, 0.1788], ["Ga", 0.25, 0.0, 0.1788], ["Ga", 0.0, 0.75, 0.1788], ["Ga", 0.25, 0.5, 0.1788], ["Ga", 0.5, 0.25, 0.1788], ["Ga", 0.75, 0.0, 0.1788], ["Ga", 0.5, 0.75, 0.1788], ["Ga", 0.75, 0.5, 0.1788], ["As", 0.125, 0.125, 0.1341], ["As", 0.375, 0.375, 0.1341], ["As", 0.125, 0.625, 0.1341], ["As", 0.375, 0.875, 0.1341], ["As", 0.625, 0.125, 0.1341], ["As", 0.875, 0.375, 0.1341], ["As", 0.625, 0.625, 0.1341], ["As", 0.875, 0.875, 0.1341], ["Ga", 0.9988, 0.9986, 0.0872], ["Ga", 0.2462, 0.2547, 0.0853], ["Ga", 0.0044, 0.5003, 0.0904], ["Ga", 0.248, 0.7492, 0.0917], ["Ga", 0.496, 0.0051, 0.0885], ["Ga", 0.7446, 0.252, 0.0878], ["Ga", 0.5013, 0.4985, 0.0911], ["Ga", 0.7508, 0.7545, 0.0901], ["As", 0.1169, 0.3811, 0.0399], ["As", 0.3682, 0.1228, 0.0372], ["As", 0.1309, 0.8684, 0.0453], ["As", 0.3625, 0.6128, 0.0484], ["As", 0.614, 0.3776, 0.0455], ["As", 0.8666, 0.1199, 0.0415], ["As", 0.626, 0.8813, 0.0468], ["As", 0.8946, 0.6397, 0.0468], ["Ga", 0.9564, 0.2781, 0.0006], ["Ga", 0.2647, 0.9684, 0.9971], ["Ga", 0.0369, 0.7301, 0.997], ["Ga", 0.2388, 0.5134, 0.9941], ["Ga", 0.4718, 0.1662, 0.9705], ["Ga", 0.7091, 0.0352, 0.9953], ["Ga", 0.4741, 0.7603, 0.0151], ["Ga", 0.7695, 0.4991, 0.0174], ["O", 0.5075, 0.583, 0.5876], ["O", 0.2046, 0.9224, 0.7655], ["O", 0.822, 0.4506, 0.6057], ["O", 0.6357, 0.178, 0.9796], ["O", 0.0847, 0.3519, 0.5633], ["O", 0.2993, 0.48, 0.9401], ["O", 0.7366, 0.1873, 0.7144], ["O", 0.3776, 0.6188, 0.8747], ["O", 0.8152, 0.5809, 0.8804], ["O", 0.1302, 0.8155, 0.5638], ["O", 0.7276, 0.2925, 0.905], ["Hf", 0.1604, 0.0077, 0.5513], ["Hf", 0.8102, 0.8356, 0.6727], ["O", 0.2897, 0.0136, 0.673], ["O", 0.3703, 0.4747, 0.6548], ["Si", 0.1198, 0.6909, 0.5369], ["O", 0.4796, 0.3674, 0.7442], ["Hf", 0.1424, 0.8444, 0.8263], ["O", 0.7773, 0.0274, 0.7811], ["O", 0.1288, 0.8185, 0.6969], ["O", 0.4484, 0.0529, 0.9282], ["O", 0.5889, 0.1592, 0.7881], ["O", 0.549, 0.5284, 0.5012], ["Si", 0.9474, 0.689, 0.7624], ["O", 0.7268, 0.6433, 0.5818], ["Hf", 0.7399, 0.7026, 0.8478], ["O", 0.1515, 0.6376, 0.9678], ["Hf", 0.2504, 0.7482, 0.7411], ["Si", 0.4529, 0.91, 0.5344], ["O", 0.9706, 0.8156, 0.9551], ["O", 0.1871, 0.7834, 0.887], ["O", 0.0934, 0.0992, 0.7257], ["Hf", 0.5721, 0.4997, 0.7781], ["Hf", 0.3318, 0.4484, 0.7213], ["O", 0.6763, 0.6182, 0.7429], ["O", 0.6796, 0.4217, 0.6753], ["O", 0.56, 0.4933, 0.9121], ["O", 0.0172, 0.9856, 0.7953], ["O", 0.713, 0.3996, 0.7591], ["O", 0.4886, 0.9074, 0.6486], ["Si", 0.8202, 0.2867, 0.8678], ["Hf", 0.1687, 0.0989, 0.7872], ["O", 0.8766, 0.6434, 0.804], ["O", 0.8928, 0.3285, 0.4688], ["O", 0.5539, 0.6475, 0.6652], ["O", 0.9537, 0.332, 0.8808], ["O", 0.4351, 0.6014, 0.7484], ["O", 0.496, 0.4164, 0.8275], ["O", 0.9796, 0.0519, 0.8907], ["O", 0.898, 0.8775, 0.4734], ["O", 0.2077, 0.5836, 0.7204], ["Hf", 0.4463, 0.2589, 0.7979], ["O", 0.0472, 0.07, 0.5035], ["O", 0.2144, 0.1519, 0.5785], ["O", 0.9219, 0.3767, 0.6974], ["Hf", 0.4117, 0.4056, 0.8906], ["Hf", 0.8976, 0.6142, 0.6033], ["O", 0.1939, 0.3599, 0.7011], ["O", 0.9947, 0.6376, 0.5522], ["Si", 0.5883, 0.9684, 0.6184], ["Hf", 0.3418, 0.5927, 0.6022], ["O", 0.0765, 0.7389, 0.7758], ["O", 0.2247, 0.5931, 0.5522], ["Hf", 0.668, 0.2425, 0.6586], ["O", 0.5136, 0.7007, 0.9612], ["Hf", 0.2072, 0.1426, 0.64], ["Hf", 0.6524, 0.3565, 0.9543], ["O", 0.8139, 0.1605, 0.844], ["O", 0.7121, 0.8985, 0.6276], ["Si", 0.1797, 0.3745, 0.8181], ["Hf", 0.6428, 0.5391, 0.6268], ["Hf", 0.0312, 0.9299, 0.7324], ["O", 0.3364, 0.4074, 0.5812], ["O", 0.9096, 0.9883, 0.6892], ["O", 0.1844, 0.9787, 0.9477], ["O", 0.6593, 0.1517, 0.4719], ["O", 0.0702, 0.4544, 0.8036], ["Hf", 0.9401, 0.5, 0.8463], ["Hf", 0.5507, 0.7269, 0.7182], ["Si", 0.6024, 0.6167, 0.9339], ["Hf", 0.6125, 0.9839, 0.7613], ["O", 0.1459, 0.714, 0.4881], ["O", 0.5431, 0.9598, 0.5706], ["Hf", 0.0693, 0.4761, 0.6927], ["O", 0.3395, 0.1164, 0.8023], ["O", 0.6696, 0.8637, 0.7142], ["Hf", 0.9284, 0.1822, 0.6984], ["Hf", 0.2233, 0.4106, 0.527], ["O", 0.6667, 0.9449, 0.9498], ["Hf", 0.8737, 0.989, 0.8363], ["O", 0.2654, 0.7206, 0.632], ["O", 0.9848, 0.8452, 0.8562], ["O", 0.2921, 0.7437, 0.8046], ["O", 0.3463, 0.4015, 0.4755], ["Hf", 0.7661, 0.2276, 0.7798], ["O", 0.3539, 0.2424, 0.6444], ["Hf", 0.7904, 0.4998, 0.7132], ["Si", 0.4065, 0.3578, 0.6233], ["O", 0.052, 0.2267, 0.6496], ["Hf", 0.35, 0.0814, 0.8745], ["O", 0.455, 0.767, 0.5386], ["O", 0.1296, 0.2376, 0.8274], ["O", 0.6996, 0.738, 0.4947], ["O", 0.4357, 0.2352, 0.8626], ["Hf", 0.1232, 0.8213, 0.6315], ["O", 0.5985, 0.1035, 0.633], ["O", 0.2457, 0.4217, 0.8611], ["O", 0.2807, 0.3589, 0.7811], ["O", 0.0799, 0.4523, 0.4927], ["O", 0.9526, 0.7719, 0.6339], ["O", 0.4773, 0.3112, 0.9436], ["O", 0.5493, 0.3571, 0.6196], ["O", 0.6251, 0.7242, 0.8995], ["O", 0.0353, 0.5154, 0.634], ["Hf", 0.2136, 0.6078, 0.9035], ["Hf", 0.0106, 0.258, 0.5116], ["Si", 0.411, 0.9565, 0.6878], ["O", 0.7505, 0.8748, 0.8481], ["O", 0.9026, 0.2251, 0.5576], ["O", 0.591, 0.6372, 0.8222], ["O", 0.6928, 0.5493, 0.9661], ["O", 0.2463, 0.1857, 0.9052], ["O", 0.4418, 0.8904, 0.8717], ["O", 0.0368, 0.2301, 0.9552], ["O", 0.4922, 0.9516, 0.4889], ["O", 0.8255, 0.3697, 0.9847], ["Hf", 0.0624, 0.8993, 0.9146], ["O", 0.4874, 0.0354, 0.7201], ["Hf", 0.519, 0.8804, 0.931], ["O", 0.927, 0.2193, 0.7601], ["O", 0.5334, 0.8436, 0.7854], ["Hf", 0.5982, 0.6629, 0.5335], ["O", 0.1946, 0.2495, 0.4979], ["O", 0.8931, 0.7998, 0.7363], ["Hf", 0.947, 0.3228, 0.6059], ["O", 0.1164, 0.9882, 0.6157], ["O", 0.3178, 0.9551, 0.5407], ["O", 0.7907, 0.6354, 0.6642], ["O", 0.9561, 0.5793, 0.7302], ["Hf", 0.0757, 0.2, 0.8985], ["O", 0.1961, 0.0028, 0.8482], ["O", 0.7981, 0.3735, 0.8282], ["O", 0.8293, 0.2195, 0.641], ["O", 0.3882, 0.8248, 0.712], ["O", 0.0615, 0.5688, 0.8812], ["Hf", 0.4463, 0.744, 0.8355], ["O", 0.3996, 0.8772, 0.9815]]}, "structure_after_r2scan": {"lattice_angstrom": [[11.336, 0.0, 0.0], [0.0, 11.336, 0.0], [0.0, 0.0, 31.693]], "sites_fractional": [["Ga", 0.988, 0.976, 0.4503], ["Ga", 0.2639, 0.2724, 0.4426], ["Ga", 0.9889, 0.4606, 0.4472], ["Ga", 0.2255, 0.7352, 0.4419], ["Ga", 0.5546, 0.0376, 0.4493], ["Ga", 0.7552, 0.2439, 0.4428], ["Ga", 0.4757, 0.4702, 0.4541], ["Ga", 0.7766, 0.7784, 0.4495], ["As", 0.1248, 0.372, 0.3966], ["As", 0.3868, 0.1281, 0.4063], ["As", 0.1275, 0.8828, 0.4013], ["As", 0.3776, 0.6211, 0.4071], ["As", 0.6232, 0.3793, 0.4049], ["As", 0.885, 0.1189, 0.4017], ["As", 0.6351, 0.8811, 0.403], ["As", 0.8768, 0.6183, 0.4085], ["Ga", 0.9995, 0.2458, 0.3558], ["Ga", 0.2588, 0.0081, 0.3587], ["Ga", 0.9981, 0.7451, 0.3598], ["Ga", 0.2519, 0.504, 0.3573], ["Ga", 0.5024, 0.2527, 0.3586], ["Ga", 0.7532, 0.0004, 0.3571], ["Ga", 0.5036, 0.7554, 0.3603], ["Ga", 0.7504, 0.5039, 0.3598], ["As", 0.125, 0.125, 0.313], ["As", 0.375, 0.375, 0.313], ["As", 0.125, 0.625, 0.313], ["As", 0.375, 0.875, 0.313], ["As", 0.625, 0.125, 0.313], ["As", 0.875, 0.375, 0.313], ["As", 0.625, 0.625, 0.313], ["As", 0.875, 0.875, 0.313], ["Ga", 0.0, 0.0, 0.2683], ["Ga", 0.25, 0.25, 0.2683], ["Ga", 0.0, 0.5, 0.2683], ["Ga", 0.25, 0.75, 0.2683], ["Ga", 0.5, 0.0, 0.2683], ["Ga", 0.75, 0.25, 0.2683], ["Ga", 0.5, 0.5, 0.2683], ["Ga", 0.75, 0.75, 0.2683], ["As", 0.125, 0.375, 0.2236], ["As", 0.375, 0.125, 0.2236], ["As", 0.125, 0.875, 0.2236], ["As", 0.375, 0.625, 0.2236], ["As", 0.625, 0.375, 0.2236], ["As", 0.875, 0.125, 0.2236], ["As", 0.625, 0.875, 0.2236], ["As", 0.875, 0.625, 0.2236], ["Ga", 0.0, 0.25, 0.1788], ["Ga", 0.25, 0.0, 0.1788], ["Ga", 0.0, 0.75, 0.1788], ["Ga", 0.25, 0.5, 0.1788], ["Ga", 0.5, 0.25, 0.1788], ["Ga", 0.75, 0.0, 0.1788], ["Ga", 0.5, 0.75, 0.1788], ["Ga", 0.75, 0.5, 0.1788], ["As", 0.125, 0.125, 0.1341], ["As", 0.375, 0.375, 0.1341], ["As", 0.125, 0.625, 0.1341], ["As", 0.375, 0.875, 0.1341], ["As", 0.625, 0.125, 0.1341], ["As", 0.875, 0.375, 0.1341], ["As", 0.625, 0.625, 0.1341], ["As", 0.875, 0.875, 0.1341], ["Ga", 0.9988, 0.9992, 0.0871], ["Ga", 0.2448, 0.2544, 0.0857], ["Ga", 0.0032, 0.5005, 0.0897], ["Ga", 0.247, 0.7504, 0.0909], ["Ga", 0.4958, 0.0028, 0.089], ["Ga", 0.7442, 0.2508, 0.0878], ["Ga", 0.5008, 0.4977, 0.091], ["Ga", 0.7515, 0.7529, 0.0898], ["As", 0.1134, 0.3772, 0.0393], ["As", 0.3639, 0.1166, 0.0385], ["As", 0.1286, 0.8691, 0.0428], ["As", 0.3568, 0.6064, 0.0485], ["As", 0.6105, 0.3728, 0.0453], ["As", 0.8632, 0.1157, 0.0416], ["As", 0.623, 0.8766, 0.0466], ["As", 0.8895, 0.6356, 0.0445], ["Ga", 0.95, 0.2742, 0.0006], ["Ga", 0.2645, 0.9651, 0.9936], ["Ga", 0.0348, 0.7259, 0.9964], ["Ga", 0.2347, 0.5077, 0.993], ["Ga", 0.4749, 0.1556, 0.9754], ["Ga", 0.7095, 0.0241, 0.9949], ["Ga", 0.4697, 0.7534, 0.0161], ["Ga", 0.7634, 0.4945, 0.0146], ["O", 0.4943, 0.5778, 0.5869], ["O", 0.1869, 0.9153, 0.7625], ["O", 0.8088, 0.4347, 0.602], ["O", 0.6386, 0.1693, 0.9798], ["O", 0.058, 0.3476, 0.555], ["O", 0.2896, 0.4684, 0.9389], ["O", 0.7226, 0.1708, 0.714], ["O", 0.3631, 0.6248, 0.8736], ["O", 0.7996, 0.5718, 0.8804], ["O", 0.117, 0.7994, 0.5654], ["O", 0.7185, 0.2846, 0.9038], ["Hf", 0.15, 0.9836, 0.5517], ["Hf", 0.7979, 0.8207, 0.6711], ["O", 0.2788, 0.9996, 0.6702], ["O", 0.3548, 0.4585, 0.6539], ["Si", 0.1098, 0.6791, 0.5351], ["O", 0.4665, 0.358, 0.7434], ["Hf", 0.1352, 0.8435, 0.8237], ["O", 0.7663, 0.0132, 0.7812], ["O", 0.1123, 0.8069, 0.6966], ["O", 0.4495, 0.0421, 0.9334], ["O", 0.576, 0.1449, 0.7853], ["O", 0.5489, 0.5157, 0.5009], ["Si", 0.9352, 0.6775, 0.7626], ["O", 0.7158, 0.6299, 0.5808], ["Hf", 0.7243, 0.6917, 0.8475], ["O", 0.149, 0.6336, 0.9671], ["Hf", 0.2378, 0.7419, 0.7392], ["Si", 0.4442, 0.9004, 0.5316], ["O", 0.9751, 0.8223, 0.9558], ["O", 0.1784, 0.7805, 0.8852], ["O", 0.0736, 0.0868, 0.7205], ["Hf", 0.5555, 0.4842, 0.7802], ["Hf", 0.3168, 0.4411, 0.7217], ["O", 0.6613, 0.6015, 0.7435], ["O", 0.6695, 0.4058, 0.6735], ["O", 0.535, 0.4781, 0.913], ["O", 0.0034, 0.9745, 0.7942], ["O", 0.6963, 0.3842, 0.7588], ["O", 0.4745, 0.895, 0.6428], ["Si", 0.8115, 0.2785, 0.8668], ["Hf", 0.15, 0.0997, 0.7817], ["O", 0.8632, 0.6354, 0.8045], ["O", 0.8993, 0.3231, 0.471], ["O", 0.5411, 0.6305, 0.6656], ["O", 0.9441, 0.3258, 0.8803], ["O", 0.4216, 0.5904, 0.7489], ["O", 0.4816, 0.3938, 0.8294], ["O", 0.9839, 0.0529, 0.8885], ["O", 0.8891, 0.8712, 0.471], ["O", 0.1933, 0.5766, 0.7187], ["Hf", 0.4298, 0.24, 0.7938], ["O", 0.0479, 0.0458, 0.502], ["O", 0.1814, 0.1397, 0.5761], ["O", 0.9081, 0.3638, 0.6988], ["Hf", 0.3903, 0.3697, 0.8912], ["Hf", 0.8859, 0.5985, 0.6013], ["O", 0.1787, 0.3497, 0.7022], ["O", 0.9832, 0.6267, 0.5503], ["Si", 0.5801, 0.9537, 0.6147], ["Hf", 0.3292, 0.5788, 0.6023], ["O", 0.0636, 0.7293, 0.7762], ["O", 0.2169, 0.5877, 0.5514], ["Hf", 0.6503, 0.227, 0.6584], ["O", 0.5062, 0.6901, 0.9623], ["Hf", 0.1876, 0.1269, 0.6385], ["Hf", 0.6454, 0.3471, 0.9535], ["O", 0.8039, 0.1514, 0.8437], ["O", 0.7019, 0.8829, 0.6259], ["Si", 0.1686, 0.3758, 0.8173], ["Hf", 0.6301, 0.5254, 0.6255], ["Hf", 0.0134, 0.9181, 0.7316], ["O", 0.3196, 0.3978, 0.5795], ["O", 0.8914, 0.9737, 0.6874], ["O", 0.2054, 0.9864, 0.9373], ["O", 0.6561, 0.1454, 0.4702], ["O", 0.0551, 0.4519, 0.8039], ["Hf", 0.929, 0.4958, 0.8476], ["Hf", 0.5379, 0.7104, 0.7184], ["Si", 0.5841, 0.6014, 0.9327], ["Hf", 0.604, 0.9728, 0.7576], ["O", 0.1412, 0.7346, 0.4896], ["O", 0.5455, 0.939, 0.5658], ["Hf", 0.0545, 0.4645, 0.6927], ["O", 0.3109, 0.1336, 0.7706], ["O", 0.6575, 0.8454, 0.7121], ["Hf", 0.9121, 0.1711, 0.697], ["Hf", 0.2065, 0.4084, 0.5233], ["O", 0.6665, 0.9323, 0.9494], ["Hf", 0.8636, 0.9808, 0.8361], ["O", 0.2493, 0.7021, 0.6334], ["O", 0.9806, 0.8456, 0.8572], ["O", 0.2834, 0.7449, 0.8024], ["O", 0.3421, 0.3904, 0.4749], ["Hf", 0.7528, 0.2158, 0.7793], ["O", 0.334, 0.2266, 0.6401], ["Hf", 0.7745, 0.4862, 0.7129], ["Si", 0.3886, 0.3441, 0.6214], ["O", 0.0354, 0.2174, 0.6479], ["Hf", 0.3282, 0.0616, 0.8875], ["O", 0.4457, 0.7573, 0.5306], ["O", 0.1259, 0.2363, 0.8253], ["O", 0.6905, 0.7293, 0.493], ["O", 0.4079, 0.1963, 0.8561], ["Hf", 0.1091, 0.8046, 0.6318], ["O", 0.5907, 0.0898, 0.6283], ["O", 0.2308, 0.4203, 0.8615], ["O", 0.271, 0.3748, 0.7817], ["O", 0.0977, 0.4983, 0.4878], ["O", 0.9394, 0.7539, 0.6331], ["O", 0.472, 0.2892, 0.9422], ["O", 0.532, 0.3436, 0.6189], ["O", 0.6081, 0.7104, 0.8985], ["O", 0.0196, 0.4972, 0.6331], ["Hf", 0.2064, 0.6005, 0.9026], ["Hf", 0.9979, 0.2239, 0.5117], ["Si", 0.4018, 0.9433, 0.6835], ["O", 0.7445, 0.8626, 0.8495], ["O", 0.8935, 0.1939, 0.5589], ["O", 0.5745, 0.6283, 0.8214], ["O", 0.683, 0.5373, 0.9627], ["O", 0.2466, 0.2094, 0.9077], ["O", 0.4327, 0.8852, 0.8743], ["O", 0.0282, 0.2222, 0.955], ["O", 0.4677, 0.9573, 0.4867], ["O", 0.8206, 0.3647, 0.9828], ["Hf", 0.0614, 0.8983, 0.9127], ["O", 0.4857, 0.0218, 0.7136], ["Hf", 0.5177, 0.8675, 0.932], ["O", 0.9144, 0.203, 0.7599], ["O", 0.5232, 0.8385, 0.784], ["Hf", 0.5896, 0.6543, 0.5322], ["O", 0.1693, 0.2542, 0.4911], ["O", 0.8794, 0.7863, 0.7357], ["Hf", 0.9321, 0.3069, 0.603], ["O", 0.1033, 0.9715, 0.6163], ["O", 0.3129, 0.9439, 0.5456], ["O", 0.777, 0.6168, 0.6629], ["O", 0.941, 0.5676, 0.7304], ["Hf", 0.0722, 0.2044, 0.8984], ["O", 0.2036, 0.0038, 0.8425], ["O", 0.7893, 0.3646, 0.8271], ["O", 0.812, 0.2123, 0.6407], ["O", 0.3778, 0.8137, 0.7093], ["O", 0.0495, 0.5669, 0.8817], ["Hf", 0.4345, 0.7426, 0.8355], ["O", 0.3936, 0.8664, 0.9815]]}, "definitions": "The barrier for holes is the channel's valence edge less the insulator's, and that for electrons is the insulator's conduction edge less the channel's. By our own rule, the glass's valence edge passes over one filled level for every 20 anions, which in oxides usually puts it 0.2 to 0.7 eV under the highest, and with nitrogen can put it further. Its conduction edge passes over up to as many empty levels that are spread over fewer than ten atoms.", "run_times": ["r²SCAN and HSE06 on the channel's crystal in our DFT code (8 atoms): 46 s on 16 vCPUs (Intel Xeon).", "melt, quench and vibrations of the glass with PET-MAD, 6 runs (105 atoms): 2,193 to 2,435 s each on 4 vCPUs (AMD EPYC).", "r²SCAN relaxation of the glass in our DFT code, 6 runs (105 atoms): 224 to 977 s each on 16 vCPUs (AMD EPYC, Intel Xeon).", "levels of the glass in our DFT code, once with HSE06 and twice with dielectric-dependent PBE0, 6 runs (105 atoms): 405 to 776 s each on 16 vCPUs (AMD EPYC, Intel Xeon).", "melt and quench of the insulator on the channel with PET-MAD, 10 runs (235 atoms): 507 to 1,144 s each on 16 vCPUs (AMD EPYC, Intel Xeon).", "r²SCAN relaxation of the stack in our DFT code, 10 runs (235 atoms): 318 to 927 s each on 16 vCPUs (AMD EPYC, Intel Xeon)."]}